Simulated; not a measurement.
{"formula": "Rb2LiYBr6", "space_group": "Fm-3m", "property": "spin–orbit splittings at the band edges", "method": {"name": "r²SCAN with spin–orbit coupling", "program": "dft", "known_error": "In our tests on 11 semiconductors with no atom heavier than tellurium, r²SCAN's split-off energies were typically 5% under the measured ones (in Carrier and Wei, arXiv:cond-mat/0403409), while its gaps are usually too narrow, and its spin splittings have had only one test against measurement (Sakano et al., arXiv:1205.3005)."}, "notes": ["The bands, and so the gap, were made self-consistent with spin–orbit coupling, with no atom moved.", "The crystal has an inversion, which with time reversal keeps every level twofold, so no band's spins are split.", "The remaining notes are on the crystal's structure and ground state.", "The gap of a halide in r²SCAN+rVV10 is typically 25 to 35% too narrow, by our tests."], "structure": {"cell": {"a": 10.857}, "sites": [["Rb", "8c", 0.25, 0.25, 0.25], ["Li", "4a", 0, 0, 0], ["Y", "4b", 0.5, 0.5, 0.5], ["Br", "24e", 0.2459, 0, 0]], "relaxed_in": "r²SCAN+rVV10", "starting_structure": "a calculated one from the Materials Project"}, "values": {"r²SCAN_gap_without_the_coupling_eV": 4.56, "r²SCAN_gap_with_the_coupling_eV": 4.44, "valence_top_at": "Γ", "conduction_bottom_at": "Γ", "valence_split_off_energy_eV": 0.27, "valence_spin_splitting_meV": 0, "valence_spin_splitting_coefficient_α_eV_Å": 0, "conduction_split_off_energy_eV": 0.061, "conduction_spin_splitting_meV": 0, "conduction_spin_splitting_coefficient_α_eV_Å": 0}, "ground_state": {"method": "r²SCAN+rVV10", "program": "dft", "energy_above_hull_meV_per_atom": 11, "magnetic_order": "none"}, "notes_on_the_results": {"notes": ["Without the coupling, the valence edge at Γ is a threefold level. With it, the edge there is fourfold, counting spins, and a twofold level lies 269 meV lower, which is the split-off energy.", "Without the coupling, the conduction edge at Γ is a threefold level. With it, the edge there is fourfold, counting spins, and a twofold level lies 61 meV higher, which is the split-off energy.", "The remaining notes are on the crystal's structure and ground state.", "Another structure of this formula, one from Alexandria in space group P2_1/c, lies 10 meV per atom below the crystal."]}, "run_times": {"this_property": ["r²SCAN single point, 2 runs (10 atoms): 5 s (3×3×3 k-mesh) and 8 s (5×5×5 k-mesh) on 4 vCPUs.", "r²SCAN single point with band energies, 2 runs (10 atoms, 3×3×3 k-mesh): 4 s (bands at 2 k-points) and 12 s (bands at 20 k-points) on 4 vCPUs.", "r²SCAN+SOC single point with band energies (10 atoms, 3×3×3 k-mesh, with a search for the band edges over many further k-points): 4 s on 16 vCPUs (AMD EPYC).", "Together these used 3.0 vCPU-minutes."]}}